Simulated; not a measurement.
{"step": "AlH2(N(CH3)2)* → AlH2* + N(CH3)2*", "face": "IrAl(110)", "about": "Part of a network of reactions for the thermal atomic layer deposition of IrAl on itself. The slab was cut from the crystal at rev-vdW-DF2's lattice (a = 3.006 Å), and is 6.5 Å thick, with its lowest 50% of atoms held and Al and Ir outermost. In rev-vdW-DF2 it had the lowest surface energy, by only 1 to 3%, of 8 endings of 5 low-index faces that aren't polar, each in its smallest cell, at chemical potentials midway between those of the film's equilibria with its two neighbouring solids. In rev-vdW-DF2's tests of this slab with Cl, CO and an adatom, a finer k-mesh than the energies' moved an energy of adsorption by up to 0.04 eV (2.2%), a wider cell (where the site was the same) by 0.02 eV (1.0%), and more held layers by 0.08 eV (4.1%), where the percentages are of those energies' mean size.", "method": "Plane-wave PAW DFT in our DFT code. rev-vdW-DF2 made the structures and vibrations, from starts that learned potentials proposed, and r²SCAN+rVV10, optB88-vdW and RPBE are single points on those structures. optB88-vdW is close kin to rev-vdW-DF2, so their agreement shows little, and RPBE has no dispersion, so it binds large fragments too weakly. A star marks what is adsorbed. Each fragment is alone in its cell on a clean face, where a film that grows is crowded and rough. Energies are electronic, with no zero-point energy unless they say so. The slab is Al32Ir32, with its lowest 32 atoms held, in a cell of 1.02 nm² by 22.5 Å, with a dipole correction. Its k-mesh is 2×2 shifted for structures and 3×3 for energies, which are extrapolated from a Gaussian smearing of 0.2 eV. Each energy had a search for lower electronic states. rev-vdW-DF2's also tested for a magnet, and the other methods have spin only where it found one. Wavenumbers are with the slab held still, so by the reduced mass the stretch of a bond to one of its atoms is too low, by up to about half where that atom is much the lighter. Reactants and products are each at their lowest found, and apart, from runs that aren't among those timed here. Free molecules and solids were relaxed in rev-vdW-DF2 too, in cells and meshes of their own, and each method has one cutoff for them and the slab. Atoms count as bonded within 1.22 times the sum of their covalent radii plus 0.1 Å, and hollows of different stacking aren't told apart.", "search": "The learned potential PET-MAD began 18 scans and 40 guesses with the bonds half made, and refined the lowest, which it also tried at 24 other places. Another learned potential climbed from 32 copies of the lowest tops. A second search began from a low pose of AlH2(N(CH3)2)* that DFT had relaxed. DFT tried 2 of the lowest paths, and a lower one may exist. Moves between sites and conformers are taken to be faster than the step. One calculator jumped between all these structures, which is the likely cause of any warning on its trajectory's energy.", "known_errors": ["Against 15 barriers of small molecules on Ru, Rh, Ir and NiAl, derived from measurements (three are those of functionals that match molecular beams, one of them RPBE), the mean absolute error was 0.41 eV (46% of the mean size) in rev-vdW-DF2, 0.50 (55%) in r²SCAN+rVV10, 0.35 (39%) in optB88-vdW and 0.16 (18%) in RPBE. On average rev-vdW-DF2 put the 7 from the gas 0.56 eV (77%) too low, the 5 splittings on the surface 0.29 eV (31%) too low and the 3 recombinations 0.28 eV (22%) too high. In rev-vdW-DF2, 29 differences between them of over 0.2 eV (0.87 on average) were 58% off, and 86% had the right sign. So rev-vdW-DF2 missed our pass mark (0.2 eV and 25%, with differences under 50% off and 85% right in sign). RPBE met it. Trends between faces are barely tested. No measured case had a halogen, a precursor or a large ligand, or was on Mo or a silicide.", "In all 26 whole reactions that were checked against tabulated enthalpies (of metal halides, carbonyls and RuO₄), all four methods put the way from the gaseous precursor to the film too far uphill, by a mean 1.6 to 1.9 eV a molecule (47% to 57% of the mean size). Their spread doesn't show this error, and how it's shared among the steps is unknown.", "A random 162 steps were searched again on PET-MAD alone, about three times as hard and from another seed. In rev-vdW-DF2 its top was over 0.1 eV lower (about 14% of a typical barrier) in 24, and that much higher in 11. Only 10 of the lower ones were converged saddles that lead to the products, and those were at most 0.5 eV lower.", "As a test of the program alone, VASP made r²SCAN+rVV10 single points on the same structures for 1099 steps of smaller fragments without spin. Its barriers differed from our DFT code's by a mean 0.004 eV (0.6% of their mean size), and by at most 0.03."], "outcome": "The top is a saddle that was converged on DFT's forces, with a negative curvature along its mode. DFT relaxations from its two sides gave the structures before and after it. Those could stop at 0.05 eV/Å, so either may be a shelf and no true minimum.", "top_above_the_reactants_eV": {"rev-vdW-DF2": 0.98, "r²SCAN+rVV10": 1.09, "optB88-vdW": 0.93, "RPBE": 1.5, "range": "0.57 eV, 51% of their mean size (0.16 eV without RPBE)"}, "top_above_the_free_molecule_eV": {"rev-vdW-DF2": -2.68, "r²SCAN+rVV10": -3.19, "optB88-vdW": -2.54, "RPBE": -1.54, "range": "1.65 eV, 66% of their mean size (0.65 eV without RPBE)", "signs": "agree"}, "reaction_energy_eV": {"rev-vdW-DF2": 0.72, "r²SCAN+rVV10": 0.82, "optB88-vdW": 0.68, "RPBE": 1.2, "range": "0.52 eV, 61% of their mean size (0.14 eV without RPBE)", "signs": "agree"}, "rates": {"about": "By transition-state theory, at kT/h over the highest in free energy of the top and the two sides, with no tunnelling, diffusion or count of equivalent paths. Where two fragments meet, a constant is per site, and is to be multiplied by both coverages. The adsorbate's atoms vibrate harmonically on a rigid slab, with imaginary modes and those under 50 cm⁻¹ raised to that, which understates the entropy of what is loosely bound.", "°C": [200, 300, 400], "forward": {"rev-vdW-DF2_zero_point_change_to_the_top_eV": -0.02, "rev-vdW-DF2_prefactor_over_the_top_at_300_°C_per_s": "2.0e+11", "log10_rate_constant_per_s": {"rev-vdW-DF2": [1.1, 2.9, 4.1], "r²SCAN+rVV10": [0.0, 1.9, 3.3], "optB88-vdW": [1.7, 3.3, 4.5], "RPBE": [-4.5, -1.7, 0.2], "range": [6.2, 5.0, 4.3], "range_without_RPBE": [1.7, 1.4, 1.2]}}, "backward": {"rev-vdW-DF2_zero_point_change_to_the_top_eV": 0.0, "rev-vdW-DF2_prefactor_over_the_top_at_300_°C_per_s": "2.4e+12", "log10_rate_constant_per_s": {"rev-vdW-DF2": [9.5, 10.0, 10.4], "r²SCAN+rVV10": [9.5, 10.0, 10.4], "optB88-vdW": [9.7, 10.2, 10.5], "RPBE": [9.1, 9.7, 10.1], "range": [0.6, 0.5, 0.4], "range_without_RPBE": [0.2, 0.2, 0.1]}}, "from_the_gas": {"about": "Of an ideal gas that is trapped at every collision, and then either leaves or takes this step, on 15 sites a nm².", "collisions_per_site_and_s_at_10_Pa": [9400.0, 8600.0, 7900.0], "log10_chance_per_collision": {"rev-vdW-DF2": [0.0, 0.0, 0.0], "r²SCAN+rVV10": [0.0, 0.0, 0.0], "optB88-vdW": [0.0, 0.0, 0.0], "RPBE": [0.0, 0.0, 0.0], "range": [0.0, 0.0, 0.0], "range_without_RPBE": [0.0, 0.0, 0.0]}}}, "in_rev-vdW-DF2": {"apart": {"AlH2(N(CH3)2)*": "Al to 2 Al and 2 Ir; H to 1 Ir (×2)", "AlH2*": "Al to 2 Al and 2 Ir; H to 1 Ir", "N(CH3)2*": "N to 1 Al and 1 Ir"}, "along_the_path": {"before": {"eV_against_the_top_on_the_structures_mesh": -0.89, "parting_Al1–N6_Å": 1.95, "bonded": "Al to 2 Al and 2 Ir; N to 1 Al; H to 1 Ir"}, "top": {"eV_against_the_top_on_the_structures_mesh": 0.0, "parting_Al1–N6_Å": 2.57, "bonded": "Al to 2 Al and 2 Ir; N to 1 Al; H to 1 Ir"}, "after": {"eV_against_the_top_on_the_structures_mesh": -0.17, "parting_Al1–N6_Å": 3.41, "bonded": "Al to 2 Al and 2 Ir; N to 1 Al and 1 Ir; H to 1 Ir"}}, "at_the_top": {"bonds_to_the_slab_Å": {"Al1–Ir(s)": [2.43, 2.56], "Al1–Al(s)": [2.63, 3.16], "N6–Al(s)": [2.03], "H12–Ir(s)": [1.65]}, "own_bonds_Å": {"C2–N6": 1.48, "N6–C7": 1.48, "Al1–H11": 1.59}, "bader_charge_e": 0.43, "bader_charges_e": {"Al1": 2.02, "C2": 0.29, "N6": -1.27, "C7": 0.3}, "work_function_eV": {"clean": 5.22, "with_it": 4.56}, "d_band_centre_of_the_bonded_atoms_when_clean_eV": -1.69, "largest_move_of_a_slab_atom_Å": 0.16, "wavenumbers_cm-1": "161i 111 141 165 197 234 246 261 280 314 347 358 469 485 537 669 877 999 1062 1092 1112 1179 1373 1388 1400 1417 1429 1447 1877 1923 2824 2889 2909 2953 2959 2982", "structure_Å": "Al1 0.00 0.00 1.84; C2 2.48 -2.09 2.63; H3 1.85 -1.99 3.53; H4 3.51 -2.31 2.95; H5 2.12 -2.96 2.04; N6 2.42 -0.85 1.83; C7 2.97 0.22 2.68; H8 2.42 0.27 3.64; H9 2.88 1.21 2.21; H10 4.04 0.04 2.90; H11 -0.03 0.08 3.42; H12 0.69 1.90 1.52; Al(s) -2.02 1.53 -0.06; Al(s) 1.59 -0.99 -0.02; Ir(s) -1.08 -0.93 -0.14; Ir(s) 0.64 1.56 -0.10"}}, "notes": ["No barrier was sought between the gas and its adsorbed state."], "notes_on_the_results": {"doubts": ["AlH2* is 0.77 eV higher in rev-vdW-DF2 in the lowest pose found with no bond past the usual limit."]}, "run_times": ["a search for a fragment's poses with the learned potential PET-MAD (76 atoms): 307 s on 16 vCPUs (AMD EPYC).", "a search for a step's saddles with the learned potential PET-MAD, 2 runs (76 atoms): 760 to 1,429 s each on 16 vCPUs (Intel Xeon).", "rev-vdW-DF2 search for a saddle and its ends in our DFT code, with the learned potential PET-MAD choosing the steps, 3 runs (76 atoms): 233 to 287 s each on 16 vCPUs (AMD EPYC).", "rev-vdW-DF2 relaxation of a slab in our DFT code (64 atoms): 18 s on 16 vCPUs (AMD EPYC).", "rev-vdW-DF2 single point on a slab in our DFT code, with a search for lower electronic states, 3 runs (64 to 76 atoms): 18 to 541 s each on 16 vCPUs (AMD EPYC, Intel Xeon).", "r²SCAN+rVV10 single point on a slab in our DFT code, with a search for lower electronic states, 2 runs (64 to 76 atoms): 67 to 448 s each on 16 vCPUs (AMD EPYC, Intel Xeon).", "optB88-vdW single point on a slab in our DFT code, with a search for lower electronic states, 2 runs (64 to 76 atoms): 24 to 70 s each on 16 vCPUs (AMD EPYC, Intel Xeon).", "RPBE single point on a slab in our DFT code, with a search for lower electronic states, 2 runs (64 to 76 atoms): 18 to 42 s each on 16 vCPUs (AMD EPYC).", "searches for saddles and their ends with a learned potential, and not DFT (76 atoms): 6 s on one shared H100.", "rev-vdW-DF2 force constants of an adsorbate by finite differences in our DFT code, 2 runs (76 atoms): 257 to 381 s each on 16 vCPUs (AMD EPYC)."]}